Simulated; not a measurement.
{"formula": "Ba13Bi11O36", "space_group": "P-1", "property": "surface energy and work function", "of": {"face": "(-1 2 1)", "terminations": ["Ba2O (out of Ba12O10), with O at 0.26 Å beneath it as cut", "Ba10O9 (out of Ba12O10), with O at 0.24 Å beneath it as cut"]}, "method": {"name": "r²SCAN on a slab", "program": "dft", "known_error": "In our r²SCAN tests, work functions were 0.2 eV too low on average and up to 0.7 (37 faces of 16 crystals), and five elements' mean surface energies within 21% of measurement; compounds' are untested."}, "notes": ["The surface stress is rough: in our test on one face of a metal, it went from 0.8 to 1.9 N/m with the mesh and the thickness.", "The cut isn't flat, but goes round some atoms.", "The slab's two sides differ, so its energy and stress are their means, and any pair of numbers is in the order of the terminations.", "The slab is bare and stoichiometric. A learned potential (PET-OMat) chose its cut and starting positions, from which r²SCAN relaxed it, with its middle held. A reconstruction may have been missed, and no other thickness was tried.", "The values leave out spin–orbit coupling."], "caution": "The crystal's structure or ground state is in some doubt; see the notes after the results.", "structure": {"cell": {"a": 10.69, "b": 10.795, "c": 10.73, "alpha": 59.56, "beta": 70.15, "gamma": 80.05}, "sites": [["Ba", "1a", 0, 0, 0], ["Ba", "2i", 0.1238, 0.6632, 0.2953], ["Ba", "2i", 0.1256, 0.337, 0.9496], ["Ba", "2i", 0.1228, 0.9909, 0.6239], ["Ba", "2i", 0.3727, 0.6668, 0.5449], ["Ba", "2i", 0.3785, 0.3375, 0.2068], ["Ba", "2i", 0.3777, 0.0047, 0.8738], ["Bi", "1f", 0.5, 0, 0.5], ["Bi", "2i", 0.0049, 0.3345, 0.3315], ["Bi", "2i", 0.2537, 0.0024, 0.2509], ["Bi", "2i", 0.2534, 0.3358, 0.576], ["Bi", "2i", 0.2502, 0.6615, 0.919], ["Bi", "2i", 0.4989, 0.6693, 0.1648], ["O", "2i", 0.1115, 0.4738, 0.646], ["O", "2i", 0.1443, 0.6831, 0.7704], ["O", "2i", 0.1259, 0.8246, 0.4285], ["O", "2i", 0.137, 0.4699, 0.0968], ["O", "2i", 0.1512, 0.3713, 0.4194], ["O", "2i", 0.1169, 0.1392, 0.3255], ["O", "2i", 0.1383, 0.1582, 0.7362], ["O", "2i", 0.1089, 0.7769, 0.0011], ["O", "2i", 0.1617, 0.0426, 0.0954], ["O", "2i", 0.3885, 0.5284, 0.8457], ["O", "2i", 0.363, 0.8515, 0.7399], ["O", "2i", 0.3704, 0.5205, 0.4021], ["O", "2i", 0.3538, 0.3099, 0.7306], ["O", "2i", 0.3893, 0.8597, 0.1847], ["O", "2i", 0.3542, 0.9693, 0.4053], ["O", "2i", 0.3571, 0.6361, 0.0673], ["O", "2i", 0.3982, 0.206, 0.5003], ["O", "2i", 0.3883, 0.175, 0.0792]], "relaxed_in": "r²SCAN", "starting_structure": "a calculated one from the Materials Project", "slab": {"atoms": 180, "thickness_A": 13.1, "surface_cell": {"a": 13.8, "b": 17.53, "gamma": 71.3}}}, "values": {"mean_surface_energy_J_per_m2": 0.74, "work_function_eV": [4.25, 2.57], "mean_tensile_surface_stress_averaged_over_directions_N_per_m": 0.1, "outer_atoms_move_out_from_slab_middle_A": [{"O": -0.36, "Ba": -0.43}, {"Ba": {"least": -0.36, "greatest": -0.22}, "O": {"least": -0.28, "greatest": -0.01}}]}, "ground_state": {"method": "r²SCAN", "program": "dft", "energy_above_hull_meV_per_atom": 2, "magnetic_order": "none"}, "notes_on_the_results": {"notes": ["The cut breaks 19.2 Ba–O (2.48 to 3.37 Å) and 4.4 Bi–O (2.12 to 2.30 Å) bonds per nm², besides 4.8 Ba–O (3.39 to 3.55 Å) contacts, for the two new faces together.", "Another cut of this face gives 0.77 J/m², as the mean of its two sides.", "The remaining notes are on the crystal's structure and ground state.", "The ground state's Fermi level lies about 0.2 eV below a gap of about 0.7 eV, with 1 hole between them for every 60 atoms.", "By the formula's charges, its Bi has a partly filled s shell, so in the real crystal those ions may split into two valences and open a gap. In our tests BaBiO₃, SrBiO₃ and BiO₂ were metals with one Bi site, but had gaps in lower forms with two."]}, "run_times": {"this_property": ["The learned potential PET-OMat, first guess at the structure, which DFT may not use (60 atoms): 19 s on 4 vCPUs (AMD EPYC).", "The learned potential PET-OMat, screening and relaxations of candidate slabs, 8 runs: from 7 s (at most 112 atoms) to 13 min (at most 200 atoms, 17 faces) on 16 vCPUs, summing to 21 min.", "r²SCAN relaxation in a fixed cell, 5 runs (cell with vacuum): from 4.6 min (120 atoms, 16 k-points, 8 steps) to 26 min (180 atoms, 9 k-points, 9 steps) on 16 vCPUs, summing to 69 min.", "r²SCAN single point, 7 runs: from 2.3 min (60 atoms, 252 k-points) to 16 min (180 atoms, 15 k-points, cell with vacuum) on 16 vCPUs, summing to 65 min.", "r²SCAN single point (60 atoms, 240 k-points): 9 s on one H100 GPU.", "Together these used 41 vCPU-hours and 9 s of an H100.", "These runs were for 5 cuts of its faces together."]}}